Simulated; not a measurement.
{"formula": "Mg2TiRh5B2", "space_group": "P4/mbm", "property": "Seebeck coefficient against doping and temperature", "of": {"carriers": "electrons"}, "method": {"name": "Boltzmann equation at a constant relaxation time, on r²SCAN's bands with spin–orbit coupling", "program": "The DFT code and BoltzTraP2 26.3.1", "known_error": "In our tests on six undoped semimetals at 300 K, it had the wrong sign in four, and missed the measured coefficients by 9 to 177 μV/K. In later tests with the DFT code on ScAs and WSi₂, whose bands overlap by over 1 eV, it had the right signs, and missed their small coefficients by up to 7 μV/K. Our only test on a doped crystal whose bands overlap by over 0.1 eV in r²SCAN was Cu₃SbSe₄, which is really a semiconductor, and there it missed measured coefficients by up to 340 μV/K."}, "notes": ["Each mass is that of one parabolic band with as many electrons and the same conductivity or Seebeck coefficient. Those are of the electrons alone, and count the undoped crystal's own among them.", "The values without an axis are for grains of all orientations side by side.", "While one sign of carrier conducts, the coefficient depends on how the relaxation time changes with energy, and not on its length. The second set of values has scattering in proportion to the density of states, which in doped crystals missed measurements by more, nearly always falling short, and sometimes had the wrong sign. Among undoped semimetals it had the measured sign in CoSi, NbP, NbAs, TaAs and ScAs, but on r²SCAN's bands not in Fe₂VAl.", "Doping only moves the Fermi level in the static crystal's bands, which is crude at 10²¹ per cm³. Phonon drag and polarons are left out, and whether the crystal can be so doped or so heated isn't calculated."], "caution": "Some of these results are doubtful; see the notes after them.", "structure": {"cell": {"a": 9.388, "c": 2.936}, "sites": [["Mg", "4g", 0.1764, 0.6764, 0], ["Ti", "2a", 0, 0, 0], ["Rh", "2c", 0, 0.5, 0.5], ["Rh", "8j", 0.071, 0.2163, 0.5], ["B", "4g", 0.3764, 0.8764, 0]], "relaxed_in": "r²SCAN", "starting_structure": "a calculated one from the Materials Cloud three-dimensional crystals database, as copied in the data set Massive Atomic Diversity"}, "values": {"seebeck_coefficient_microvolt_per_K": null}, "ground_state": {"method": "r²SCAN", "program": "dft", "energy_above_hull_meV_per_atom": 2, "magnetic_order": "none"}, "notes_on_the_results": {"notes": ["The interpolation puts a band edge 52 meV beyond every calculated level, which is more than our check allows. So the figures are only a guide, and aren't counted as this crystal's values.", "The undoped crystal's own electrons and holes change the coefficient by 10 μV/K or more up to 10²¹ per cm³ at 300 K, up to 10²¹ at 600 K and up to 10²¹ at 900 K, and the second set's often at heavier doping and lower temperature too. Those values, of which some even have their sign reversed, hang on the overlap, and on giving electrons and holes the same relaxation time. r²SCAN can close a real gap. HSE06 gives these bands no gap.", "The bands have an overlap of 1.73 eV, against an overlap of 1.72 eV without spin–orbit coupling. A narrow gap or an overlap can change much with the method, and these results with it.", "Within 0.3 eV of their bottom, the conduction bands have minima at a point near k = (0.5, 0.5, 0.1) (2 valleys). Here k is in the reciprocal axes of the conventional cell. Valleys with a barrier of under 15 meV between them count as one.", "BoltzTraP2 interpolated the bands from 636 k-points that symmetry leaves distinct, and misses further points in and around the overlap by about 8 meV.", "If the real crystal has a gap, even HSE06 may leave it too narrow or closed, since the structure was relaxed without one, which can move the bonds that set it.", "The undoped values hang on the overlap, and the coefficient above all on the assumption that electrons and holes have the same relaxation time. At 600 and 900 K the two sets disagree even in its sign, so the bands alone don't settle it.", "The highest power factor is sought among the dopings of 10¹⁷ to 10²¹ per cm³ that give the coefficient the carriers' own sign, and leave the Fermi level within 0.5 eV of the overlap. At 300 K it is still rising at one of those limits. At 600 and 900 K there is no such doping. At 300 K its coefficient is under 100 μV/K in size, so the carriers' own conduction of heat would leave a poor thermoelectric."]}, "run_times": {"this_property": ["r²SCAN+SOC single point with band energies, 6 runs (20 atoms, 224 k-points): from 40 s (bands at 27 k-points) to 98 s (bands at 125 k-points) on 16 vCPUs (AMD EPYC), summing to 7.4 min.", "BoltzTraP2, band interpolation and Boltzmann transport (20 atoms, 34 bands, 636 irreducible k-points): 18 s on 4 vCPUs (AMD EPYC).", "BoltzTraP2, band interpolation and search for valleys (20 atoms, 34 bands, 636 irreducible k-points): 9 s on 4 vCPUs (AMD EPYC).", "Together these used 2.0 vCPU-hours."]}}